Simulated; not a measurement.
{"formula": "BiAlO3", "space_group": "Pnma", "property": "electric field gradients and quadrupole couplings", "method": {"name": "r²SCAN", "program": "dft", "known_error": "In our tests on 74 crystals, 83 quadrupole couplings of various elements lay typically 10% from the measured ones, and within 25% four times in five, though small ones can be far off."}, "notes": ["The gradients are for atoms at rest. Vzz is the tensor's principal value of largest size. A coupling is the size of eQVzz/h, for the isotope's tabulated quadrupole moment Q (Stone, IAEA, INDC(NDS)-0833, 2021, and for Bi arXiv:2503.19488). A site's number counts its element's sites in the structure's order. The gradients are calculated with harder PAW data than usual, which can change the gradients at elements other than Bi by about a tenth.", "Spin–orbit coupling is left out, which can move the gradients at and beside Bi. In our tests it moved some heavy elements' by next to nothing, and Bi's in Bi₂Se₃ by over half.", "The remaining notes are on the crystal's structure and ground state.", "With spin–orbit coupling a gap in r²SCAN is usually too narrow, so it needn't be nearer the real one than the gap without."], "caution": "Some of these results are doubtful; see the notes after them.", "structure": {"cell": {"a": 5.383, "b": 7.549, "c": 5.328}, "sites": [["Bi", "4c", 0.0397, 0.25, 0.494], ["Al", "4a", 0, 0, 0], ["O", "4c", 0.4845, 0.25, 0.563], ["O", "8d", 0.2192, 0.5329, 0.7188]], "relaxed_in": "r²SCAN", "starting_structure": "a calculated one from the Alexandria database"}, "values": {"sites": {"Bi": {"Vzz_1e21_V_per_m2": -11.2, "asymmetry": 0.01, "Vzz_axis": "at 49° to its shortest bond (to O)", "isotope": "209Bi", "quadrupole_coupling_size_MHz": 115, "highest_NQR_line_MHz": 19.1}, "Al": {"Vzz_1e21_V_per_m2": 0.073, "asymmetry": 0.86, "isotope": "27Al", "quadrupole_coupling_size_MHz": 0.26, "highest_NQR_line_MHz": 0.07}, "O1": {"Vzz_1e21_V_per_m2": -1.37, "asymmetry": 0.35, "isotope": "17O", "quadrupole_coupling_size_MHz": 0.848, "highest_NQR_line_MHz": 0.249}, "O2": {"Vzz_1e21_V_per_m2": -1.56, "asymmetry": 0.48, "isotope": "17O", "quadrupole_coupling_size_MHz": 0.964, "highest_NQR_line_MHz": 0.278}}}, "ground_state": {"method": "r²SCAN", "program": "dft", "energy_above_hull_meV_per_atom": 73, "magnetic_order": "none"}, "notes_on_the_results": {"notes": ["Among the atoms of Bi, Vzz lies along 2 different directions.", "By Löwdin's projections, Bi's p orbital along the axis of Vzz holds 0.51 electrons, and the two across it 0.49 each on average. These counts move charge from anions to cations, so they compare only between sites with like neighbours, and to about 0.03 electron. In our tests an imbalance of under 0.2 electron followed the gradient poorly.", "Where the asymmetry is near 1, Vzz's sign and axis say little.", "The remaining notes are on the crystal's structure and ground state.", "Another structure of this formula, one built by analogy with a form of BiGaO₃, in space group Pcca, lies 27 meV per atom below the crystal.", "Another structure of this formula, a measured one (COD 4002369) in space group R3c, lies 20 meV per atom below the crystal.", "Without spin–orbit coupling, a wide gap in r²SCAN of an oxide of Bi is typically within about 10% of the measured edge of absorption."]}, "run_times": {"this_property": ["r²SCAN single point with electric field gradients (20 atoms, 200 k-points, 800 eV cutoff): 42 s on 4 vCPUs (AMD EPYC).", "r²SCAN single point (20 atoms, 200 k-points): 22 s on 4 vCPUs (AMD EPYC).", "Together these used 4.3 vCPU-minutes."]}}